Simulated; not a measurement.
{"formula": "BaYZn4", "space_group": "P6/mmm", "property": "optical response and colour of a metal", "method": {"name": "r²SCAN", "program": "dft", "known_error": "In our tests on 21 metals, its reflectance near 633 nm missed the measured one by 4 percentage points in the median, but by 19 to 28 in copper, TiN and AuAl₂, and in an earlier test by 38 in VN."}, "notes": ["The spectrum is that of independent particles, without local fields or spin–orbit coupling. The free electrons' damping isn't calculated, but taken as 0.1 eV. The transitions between bands are smeared by 0.1 eV, and their lifetimes, which would smooth peaks and dips, are left out.", "A reflectance is a flat surface's at normal incidence, and the colour is that of its mirror reflection in daylight. They and ε are means over polarisations. The film is free-standing and has that mean ε, and the sunlight is AM1.5G. The sphere is far smaller than the wavelength, and a value for a range is a mean over photon energy. The dip is the lowest clear local minimum from 390 to 750 nm, and its place is only rough.", "The lowest plasmon is taken as the first energy at which ε₁ rises through zero with an ε₂ under 2, or under 5 if that zero is sharp. The strongest peak of energy loss can lie far higher. Over 8 eV ε₁ often grazes zero, so the plasmon can be many eV wide, and another zero could have counted. Its energy hasn't been tested against measurement."], "structure": {"cell": {"a": 4.569, "c": 7.928}, "sites": [["Ba", "1a", 0, 0, 0], ["Y", "1b", 0, 0, 0.5], ["Zn", "4h", "1/3", "2/3", 0.3172]], "relaxed_in": "r²SCAN", "starting_structure": "a guess, made by putting other elements into another crystal's structure, and relaxing or resizing it with learned potentials"}, "values": {"unscreened_plasma_energy_of_free_electrons_eV": 3.16, "least_unscreened_plasma_energy_over_polarisations_eV": 1.58, "polarisation_of_plasmon_and_onset": "across c", "lowest_plasmon_eV": 11.23, "interband_onset_eV": null, "reflectance_percent": {"450 nm": 40, "550 nm": 47, "633 nm": 52, "650 nm": 55}, "permittivity_at_633_nm": {"ε1": -1.5, "ε2": 15}, "dip_in_reflectance": {"wavelength_nm": 430, "reflectance_percent": 38}, "interband_ε2": {"0.5 eV": 57, "0.75 eV": 43, "1 eV": 30, "1.25 eV": 20, "1.5 eV": 16, "2 eV": 15, "3 eV": 9.9, "5 eV": 4.9}, "plasmonic_quality_−ε1/ε2_at_633_nm": 0.1, "colour_CIELAB": {"L*": 74, "a*": -1, "b*": 7, "C*": 7}, "sunlight_absorbed_by_an_opaque_piece_percent": 43, "daylight_through_a_10_nm_film_percent": 34, "width_of_hyperbolic_range_eV": 0.05, "absorption_of_a_small_sphere_in_water_um2_per_um3": {"400 to 700 nm": 22, "700 to 1350 nm": 5.8}, "mean_interband_ε2_from_800_to_2500_nm": 31}, "ground_state": {"method": "r²SCAN", "program": "dft", "energy_above_hull_meV_per_atom": 0, "magnetic_order": "none"}, "notes_on_the_results": {"notes": ["The free electrons' plasma energy is 3.16 eV (3.7 across c and 1.6 along c). The plasmon is given for light polarised across c, where the crystal conducts best. That polarisation's ε₁ first rises through zero at 2.11 eV, but with an ε₂ of 6.9 that is too damped to count as a plasmon. The lowest zero that is sharp, or has little loss, is the plasmon at 11.23 eV.", "Up to 8 eV, the mean ε₂ of the transitions between bands has a local peak of 12 at 3.2 eV. For light polarised across c, the ε₂ of the transitions between bands is already over 1 at 0.3 eV, the lowest energy that is looked at, so no onset is given. A clear window, in which it stays under 1 just above the plasmon, is looked for only where the plasmon lies under 5 eV.", "At 633 nm, by axis, ε is −3.0 + 6.7i across c and 1.6 + 33i along c. Depending on the polarisation, it reflects 48% across c and 60% along c, a contrast of 13 points by the unrounded values.", "Between 0.5 and 5 eV, a small sphere of it in water absorbs with its most prominent peak at 3.98 eV, where its cross-section for each volume is 66 μm² per μm³ and ε is −2.2 + 3.8i for the polarisation that absorbs most. By 5 eV that cross-section has risen further, to 101. The sphere's plasmon needs ε₁ near −3.5 and a small ε₂.", "From 1.26 eV to 1.31 eV the crystal is hyperbolic: ε₁ is negative for one polarisation and positive for another, and in both larger in size than ε₂. The loss matters least at 1.28 eV, where ε is −21 + 20i across c and 19 + 18i along c. Its lower end is set by the negative ε₁, and just beyond it ε is −22 + 22i across c. Its upper end is set by the positive ε₁, and just beyond it ε is 19 + 19i along c."]}, "run_times": {"this_property": ["r²SCAN single point with independent-particle optics (6 atoms, 600 k-points, 51 empty bands, k·p interpolation between the k-points): 12 min on 4 vCPUs (AMD EPYC)."]}}